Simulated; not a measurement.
{"formula": "Rh(SO4)F", "space_group": "P-1", "property": "band gap", "method": {"name": "HSE06, without phonons or spin–orbit coupling, but for the values that name the coupling", "program": "dft"}, "notes": ["If this gap lies between the filled and the empty d levels of Rh, excitations within that shell can absorb light far below it.", "Coordinates of k are in the reciprocal axes of the conventional cell."], "values": {"band_gap_eV": 3.22, "gap_type": "indirect", "valence_top_at": "zone-boundary point k = (0.5, 0.5, 0.5)", "conduction_bottom_at": "zone-boundary point k = (0.5, 0, 0.5)", "least_direct_gap_eV": 3.3, "least_direct_gap_at": "zone-boundary point k = (0.5, 0.5, 0.5)", "band_gap_with_spin_orbit_eV": 3.22}, "structure": {"cell": {"a": 5.039, "b": 5.185, "c": 7.211, "alpha": 68.28, "beta": 69.28, "gamma": 84.33}, "sites": [["Rh", "1a", 0, 0, 0], ["Rh", "1f", 0.5, 0, 0.5], ["S", "2i", 0.0646, 0.3628, 0.2646], ["O", "2i", 0.164, 0.6575, 0.1651], ["O", "2i", 0.1729, 0.2364, 0.4436], ["O", "2i", 0.1791, 0.2238, 0.1077], ["O", "2i", 0.2506, 0.6486, 0.65], ["F", "2i", 0.3774, 0.0716, 0.7692]], "relaxed_in": "r²SCAN", "starting_structure": "a calculated one from the Open Quantum Materials Database"}, "ground_state": {"method": "r²SCAN", "program": "dft", "energy_above_hull_meV_per_atom": 0, "band_gap_eV": 1.59, "magnetic_order": "none"}, "notes_on_the_results": {"notes": ["Spin–orbit coupling doesn't change the gap in r²SCAN on this structure, and so is taken not to change HSE06's."], "on_the_method": {"known_error": "In our tests on 13 compounds of Ru, Rh or Os without moments, to which it gave under 2.3 eV, HSE06's gap was always wider than the measured one, by 0.35 eV on average."}}, "run_times": {"this_property": ["HSE06 single point with band energies (14 atoms, 75 k-points, bands at 10 k-points): 25 s on 16 vCPUs (AMD EPYC).", "r²SCAN+SOC single point with band energies (14 atoms, 72 k-points, with a search for the band edges over many further k-points): 11 s on 16 vCPUs (AMD EPYC).", "Together these used 9.6 vCPU-minutes.", "Of these, the runs added for a study of the band edges with spin–orbit coupling (methods run: r²SCAN+SOC) used 2.9 vCPU-minutes.", "A calculation may also rest on runs that weren't added for it."]}}